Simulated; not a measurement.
{"formula": "LaAu3Sc4O12", "space_group": "Im-3", "property": "refractive index and optical absorption", "method": {"name": "r²SCAN by independent particles, moved to HSE06's gap, without excitons, local fields, phonons or spin–orbit coupling", "program": "dft", "known_error": "In our tests on 54 crystals with direct gaps over 1.2 eV, it missed the refractive index measured below the gap by 3% on average, while Abbe numbers were about a quarter too high, and absorption near the edge was often only half the measured."}, "notes": ["If p, d or f levels of Au form a band edge, spin–orbit coupling mixes them, which can brighten a weak or forbidden transition, though not one that parity forbids. r²SCAN misplaces the f levels of La, so the transitions from or to them are unreliable.", "If this gap lies between the filled and the empty d levels of Au, excitations within that shell can absorb light far below it.", "The onsets share the error of HSE06's gap. In our one test on a compound with trivalent Cu, Ag or Au, the mixed-valent AgO, HSE06's gap was a few tenths of an eV narrower than the measured one, though it often overstates other metals' gaps between d levels.", "Coordinates of k are in the reciprocal axes of the conventional cell.", "The remaining notes are on the crystal's structure and ground state.", "In our tests on compounds of Rh, Ir, Pd, Pt or Au with oxygen or a halogen, the gap in r²SCAN was typically 30 to 50% narrower than HSE06's, which may itself be too wide."], "structure": {"cell": {"a": 7.845}, "sites": [["La", "2a", 0, 0, 0], ["Au", "6b", 0, 0.5, 0.5], ["Sc", "8c", 0.25, 0.25, 0.25], ["O", "24g", 0, 0.1654, 0.3018]], "relaxed_in": "r²SCAN", "starting_structure": "a calculated one from the Alexandria database"}, "values": {"refractive_index_at_long_wavelengths": 2.28, "electronic_permittivity": 5.2, "refractive_index_at_589_nm": 2.36, "abbe_number": 20, "onset_of_direct_absorption_at_1_per_μm_eV": 3.64, "onset_above_band_gap_eV": 0.16, "onset_of_direct_absorption_at_10_per_μm_eV": 3.91, "direct_absorption_at_589_nm_per_μm": 0, "efficiency_of_an_ideal_solar_cell_0.5_μm_thick_by_direct_absorption_percent": 0.7}, "ground_state": {"method": "r²SCAN", "program": "dft", "energy_above_hull_meV_per_atom": 0, "magnetic_order": "none"}, "notes_on_the_results": {"notes": ["Every transition is moved up by 1.26 eV, which makes the least direct gap 3.63 eV, as in HSE06. The band gap in HSE06 is 3.48 eV, and without phonons nothing is absorbed between the two.", "The transition across r²SCAN's least direct gap, at a point near k = (0.33, 0, 0), is weak: its Kane energy 2|p|²/m is 0.23 eV, as a mean over polarisations. That is summed over the 2 transitions within about 0.03 eV of the lowest. The first transition at that point whose mean Kane energy is 1 eV or more lies 1.86 eV higher.", "Up to 11 eV, the mean ε₂, smoothed, has 5 peaks, of which the lowest in energy and the most prominent are 2.8 at 4.2 eV, 6.3 at 6.1 eV, 6.7 at 7.2 eV and 6.2 at 9.3 eV.", "In hindsight, the test on AgO probably shows no error of HSE06's."]}, "run_times": {"this_property": ["HSE06 single point with band energies (20 atoms, 32 k-points, bands at 2 k-points): 30 s on 16 vCPUs (AMD EPYC).", "r²SCAN single point with independent-particle optics, 2 runs (20 atoms, 4×4×4 k-mesh): 14 s (1 k-point for the optics, 60 empty bands) and 2.7 min (87 empty bands) on 4 vCPUs (AMD EPYC).", "Together these used 20 vCPU-minutes."]}}